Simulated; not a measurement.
{"material": "amorphous SiO₂/largely crystalline HfO₂ with an oxide layer of 75% Y and 25% Mg", "family": "dipole layers between amorphous silica and largely crystalline hafnia", "design": {"dopant": "Mg", "codopant": "Y", "share": 75}, "added_cations_1e14_per_cm2": {"Mg": 1.81, "Y": 5.44}, "method": "Learned potentials made this structure. NEP89 quenched the two films, and PET-MAD relaxed them, and then, with every mass set to 25 u, melted the middle of the stack at 5000 K, held it at 3200 K for 4.5 ps, cooled it to 1400 K in 9 ps and then to 100 K, and relaxed it. r²SCAN at 500 eV (PAW, Γ point, dipole correction) then relaxed it for up to 12 steps, towards 0.12 eV/Å. Atoms tagged 0 stayed where the potentials put them, and those tagged 2 moved as one body. The undoped stacks' and crystalline oxides' values were calculated beforehand in the DFT code, with the same PAW files. A threshold shift is the vacuum step of a blank, which is the same stack with a layer of HfO₂, less this stack's.", "check_against_measurements": "This method missed its check: for six elements, differences between mean shifts were 0.32 V off, where 0.25 was allowed and predicting no change gives 0.44. That supports a large change's direction, and not its size. The other quantities are unchecked. Measured with Y alone, in other stacks: −0.14 V for 0.1 nm of its oxide, and −0.22 V for 0.7 nm (Zheng et al., IEEE Transactions on Electron Devices, 2022).", "limits": "There is no silicon channel, gate metal or fixed charge, and the layer was put at the interface by hand. The potentials have no explicit long-range electrostatics. PET-MAD's energies favour large dipoles more than r²SCAN's do, so it probably exaggerates differences between layers. The slab's free faces can set its gap. The melt's height is fixed by an assumed volume for each oxide, which the added thickness mostly repeats.", "note": "This is one small glass. Its step scatters from glass to glass by 0.6 to 1.2 V, depending on the layer, so only the mean of many is a prediction. A state's shares are as the DFT code divides it among the atoms, and another division would give other shares.", "zero_of_the_shifts": "The blank only adds HfO₂ to HfO₂, which should shift nothing, yet its vacuum step lies 0.26 ± 0.05 V from that of the stack with no layer, for an unknown cause. So the zero of these shifts is unsure by about that much, and those from the blank were mostly more negative than the measured ones.", "threshold_shift_of_all_cells_V": {"mean": -0.417, "standard_error": 0.074, "cells": 127, "mean_from_the_stack_with_no_layer": -0.151}, "r2SCAN": {"vacuum_step_hafnia_less_silica_eV": -0.147, "slab_gap_eV": 3.894, "highest_filled_state_shares": {"Si": 0.0, "O": 0.95, "Hf": 0.04, "Mg": 0.0, "Y": 0.01}, "lowest_empty_state_shares": {"Si": 0.16, "O": 0.67, "Hf": 0.06, "Mg": 0.05, "Y": 0.06}, "threshold_shift_V": -1.12, "largest_force_left_eV_per_angstrom": 0.487, "dopants": {"Mg": {"effective_coordination_number": 3.93, "oxygen_bond_angstrom": 2.02, "share_of_its_oxygens_on_Si": 0.75, "share_of_its_oxygens_on_Hf": 0.62}, "Y": {"effective_coordination_number": 5.24, "oxygen_bond_angstrom": 2.274, "share_of_its_oxygens_on_Si": 0.34, "share_of_its_oxygens_on_Hf": 0.69}}, "Si_O_Si_bridges": 41, "oxygens_on_one_Si": 14, "O_O_bonds": 0}, "structure_from_the_learned_potentials": {"cell_angstrom": [10.5, 10.5, 29.0], "elements": "Si O Si O O O O O O Si O O Si O O O Si O O O Si O O O Si O O O O O Si O Si Si Si Si Si Si O O O O O Si Si O O O Si O O Si O Si Si O O Si O Si O O O O Si O O O O O Si O O O O Hf O O O O Hf O O Hf O Hf Hf O O O O O Hf O Hf O Hf O Hf Hf Hf O Hf O Hf O Hf O Hf O O Hf O O Hf O Hf O O O O O O Hf Hf Hf Hf O O O O Hf O O O O O O O O O Hf O O Mg Y O Y O O O O O Y Y O Mg Y O O O Y O", "tags": "1101011001111011100000001111101011110001110010010010100110011011100100011222211212221212111121121112121222112221121122111211122112222222111122121111111111111111111", "positions_angstrom": [[0.472, 3.494, 11.088], [5.737, 9.24, 18.538], [9.562, 9.841, 6.515], [0.168, 8.207, 12.442], [8.583, 8.67, 5.907], [9.924, 2.394, 11.564], [2.743, 1.346, 11.589], [3.155, 3.699, 8.07], [9.185, 4.072, 5.81], [4.83, 4.474, 10.869], [1.41, 10.127, 10.095], [10.387, 0.032, 15.203], [7.547, 7.717, 9.755], [2.905, 9.26, 7.803], [3.551, 9.307, 10.613], [5.616, 3.594, 9.739], [2.37, 8.961, 9.349], [1.441, 1.63, 7.506], [7.373, 2.01, 5.99], [2.531, 6.176, 7.52], [7.741, 3.559, 6.441], [5.068, 5.57, 7.8], [2.299, 7.861, 5.58], [6.284, 1.317, 8.261], [2.436, 10.302, 11.356], [1.236, 3.01, 9.776], [8.023, 6.099, 9.902], [8.065, 4.166, 11.906], [8.257, 9.223, 13.102], [8.574, 0.166, 7.532], [9.052, 8.25, 12.141], [7.752, 3.458, 8.097], [1.908, 6.464, 15.762], [6.778, 2.624, 9.128], [8.301, 2.516, 11.772], [5.638, 1.179, 16.433], [7.122, 0.737, 7.005], [2.515, 6.272, 5.902], [0.587, 4.054, 7.526], [1.643, 7.777, 14.728], [5.96, 1.468, 18.078], [3.55, 5.296, 10.013], [2.121, 0.061, 5.602], [1.067, 1.28, 5.937], [8.703, 5.511, 11.236], [4.037, 5.784, 5.426], [10.129, 0.573, 5.602], [1.779, 7.534, 9.572], [3.575, 5.255, 8.354], [0.416, 9.106, 7.027], [7.84, 1.923, 13.159], [7.108, 8.424, 6.606], [10.331, 5.021, 10.904], [5.492, 5.781, 6.24], [1.964, 9.177, 6.477], [8.798, 8.487, 10.531], [2.177, 9.71, 12.895], [1.657, 3.068, 8.242], [7.347, 8.009, 8.166], [2.894, 2.696, 12.464], [8.72, 6.638, 12.372], [6.373, 9.893, 6.447], [5.525, 5.609, 11.688], [4.211, 3.415, 11.925], [1.608, 8.138, 13.146], [0.985, 2.749, 5.228], [1.237, 5.369, 5.354], [7.598, 2.049, 10.402], [6.233, 7.219, 5.974], [6.572, 4.59, 5.913], [0.334, 4.105, 5.925], [6.213, 8.073, 10.517], [5.128, 7.599, 14.131], [2.379, 8.183, 21.952], [0.616, 3.25, 23.767], [4.128, 7.069, 22.238], [5.874, 5.663, 21.753], [5.518, 10.155, 15.995], [4.229, 1.342, 20.104], [7.632, 0.443, 23.704], [6.057, 0.254, 19.748], [4.124, 3.254, 23.765], [0.623, 0.441, 23.71], [4.122, 1.818, 22.24], [0.515, 5.634, 15.669], [0.628, 7.067, 22.245], [9.407, 5.741, 19.655], [7.62, 3.252, 23.763], [7.827, 4.369, 19.509], [5.341, 4.218, 14.84], [0.467, 9.779, 18.979], [2.441, 1.544, 18.341], [9.37, 4.402, 23.34], [7.78, 9.566, 19.968], [5.755, 5.382, 19.662], [2.366, 0.406, 21.755], [9.326, 0.376, 19.482], [2.625, 4.035, 17.873], [7.626, 3.018, 18.07], [2.37, 4.401, 23.34], [2.203, 0.134, 19.695], [5.872, 2.934, 21.945], [9.09, 6.093, 16.012], [4.121, 5.693, 23.706], [0.618, 1.816, 22.238], [4.134, 8.502, 23.767], [7.454, 8.23, 18.403], [0.549, 6.849, 20.151], [5.873, 4.403, 23.334], [7.628, 8.502, 23.765], [5.879, 8.186, 21.943], [5.554, 6.174, 15.328], [9.196, 8.023, 15.59], [9.371, 5.662, 21.759], [0.834, 2.758, 18.129], [0.533, 1.628, 20.096], [9.381, 9.654, 23.336], [9.382, 8.184, 21.951], [4.188, 4.147, 20.027], [9.395, 1.905, 18.083], [7.48, 6.877, 20.013], [0.633, 8.499, 23.772], [5.996, 7.063, 17.14], [4.118, 2.816, 18.53], [1.644, 0.909, 15.174], [7.623, 1.818, 22.234], [5.881, 9.651, 23.335], [7.49, 5.808, 14.821], [3.222, 9.203, 19.03], [5.876, 0.41, 21.753], [7.619, 5.695, 23.712], [7.628, 7.069, 22.239], [4.125, 0.443, 23.708], [2.369, 2.93, 21.955], [9.377, 0.409, 21.748], [2.364, 5.658, 21.757], [8.419, 4.122, 16.588], [2.545, 7.098, 12.348], [4.311, 6.737, 19.94], [7.061, 1.763, 15.88], [0.622, 5.691, 23.717], [2.38, 9.652, 23.34], [7.591, 1.643, 20.026], [9.37, 2.936, 21.946], [1.7, 6.195, 10.851], [8.251, 10.026, 15.071], [5.753, 4.071, 18.013], [4.813, 7.606, 12.003], [3.28, 5.674, 15.453], [8.647, 9.693, 17.577], [2.054, 7.217, 17.215], [9.052, 6.787, 17.921], [2.325, 10.026, 16.336], [4.075, 8.758, 17.17], [2.362, 5.745, 19.4], [1.658, 3.751, 12.159], [3.525, 3.658, 15.466], [0.336, 8.947, 16.901], [4.301, 2.097, 16.389], [2.837, 2.319, 14.018], [1.091, 2.446, 16.175], [7.31, 3.557, 14.587], [0.276, 4.468, 19.008]]}, "structure_after_r2SCAN": {"cell_angstrom": [10.5, 10.5, 29.0], "elements": "Si O Si O O O O O O Si O O Si O O O Si O O O Si O O O Si O O O O O Si O Si Si Si Si Si Si O O O O O Si Si O O O Si O O Si O Si Si O O Si O Si O O O O Si O O O O O Si O O O O Hf O O O O Hf O O Hf O Hf Hf O O O O O Hf O Hf O Hf O Hf Hf Hf O Hf O Hf O Hf O Hf O O Hf O O Hf O Hf O O O O O O Hf Hf Hf Hf O O O O Hf O O O O O O O O O Hf O O Mg Y O Y O O O O O Y Y O Mg Y O O O Y O", "tags": "1101011001111011100000001111101011110001110010010010100110011011100100011222211212221212111121121112121222112221121122111211122112222222111122121111111111111111111", "positions_angstrom": [[0.476, 3.61, 11.036], [5.908, 9.612, 17.681], [9.562, 9.841, 6.515], [0.238, 8.334, 12.264], [8.583, 8.67, 5.907], [10.031, 2.516, 11.731], [2.813, 1.51, 11.295], [3.155, 3.699, 8.07], [9.185, 4.072, 5.81], [4.932, 4.561, 10.849], [1.421, 10.134, 10.017], [10.418, 0.202, 14.925], [7.534, 7.743, 9.753], [2.905, 9.26, 7.803], [3.606, 9.434, 10.553], [5.715, 3.633, 9.758], [2.421, 8.957, 9.355], [1.441, 1.63, 7.506], [7.373, 2.01, 5.99], [2.531, 6.176, 7.52], [7.741, 3.559, 6.441], [5.068, 5.57, 7.8], [2.299, 7.861, 5.58], [6.284, 1.317, 8.261], [2.474, 10.452, 11.221], [1.106, 2.977, 9.725], [7.936, 6.112, 9.931], [8.079, 4.221, 11.926], [8.299, 9.444, 12.806], [8.574, 0.166, 7.532], [9.126, 8.36, 12.001], [7.752, 3.458, 8.097], [1.761, 6.69, 15.551], [6.823, 2.616, 9.136], [8.388, 2.565, 11.774], [5.339, 1.472, 16.023], [7.122, 0.737, 7.005], [2.515, 6.272, 5.902], [0.587, 4.054, 7.526], [1.575, 8.079, 14.61], [5.639, 1.724, 17.674], [3.626, 5.304, 10.001], [2.121, 0.061, 5.602], [1.067, 1.28, 5.937], [8.702, 5.587, 11.241], [4.037, 5.784, 5.426], [10.129, 0.573, 5.602], [1.918, 7.504, 9.613], [3.575, 5.255, 8.354], [0.416, 9.106, 7.027], [7.825, 1.932, 13.107], [7.108, 8.424, 6.606], [10.284, 5.09, 10.861], [5.492, 5.781, 6.24], [1.964, 9.177, 6.477], [8.876, 8.461, 10.382], [2.197, 9.937, 12.776], [1.657, 3.068, 8.242], [7.347, 8.009, 8.166], [2.952, 2.813, 12.244], [8.777, 6.749, 12.354], [6.373, 9.893, 6.447], [5.575, 5.718, 11.686], [4.352, 3.476, 11.9], [1.647, 8.366, 13.024], [0.985, 2.749, 5.228], [1.237, 5.369, 5.354], [7.756, 2.097, 10.364], [6.233, 7.219, 5.974], [6.572, 4.59, 5.913], [0.334, 4.105, 5.925], [6.267, 8.175, 10.59], [4.899, 7.734, 14.383], [2.193, 8.498, 21.5], [0.43, 3.565, 23.315], [3.942, 7.384, 21.786], [5.687, 5.978, 21.301], [5.139, 10.528, 15.396], [4.054, 1.805, 19.723], [7.446, 0.758, 23.252], [5.7, 0.411, 19.257], [3.938, 3.569, 23.313], [0.436, 0.756, 23.257], [3.936, 2.134, 21.788], [0.329, 5.955, 15.351], [0.442, 7.382, 21.793], [9.243, 5.97, 19.263], [7.434, 3.567, 23.311], [7.604, 4.677, 19.022], [5.085, 4.335, 14.631], [0.422, 10.005, 18.698], [2.241, 1.876, 17.97], [9.184, 4.717, 22.888], [7.546, 9.847, 19.588], [5.596, 5.822, 19.114], [2.18, 0.721, 21.303], [9.155, 0.666, 19.078], [2.416, 4.326, 17.402], [7.395, 3.232, 17.683], [2.184, 4.716, 22.888], [2.111, 0.428, 19.272], [5.686, 3.249, 21.493], [8.874, 6.356, 15.634], [3.934, 6.008, 23.254], [0.432, 2.131, 21.786], [3.948, 8.817, 23.315], [7.467, 8.533, 18.066], [0.35, 7.147, 19.701], [5.687, 4.718, 22.882], [7.441, 8.817, 23.312], [5.692, 8.501, 21.491], [5.294, 6.148, 15.433], [8.93, 8.308, 15.287], [9.185, 5.977, 21.307], [0.624, 3.043, 17.753], [0.356, 1.921, 19.649], [9.195, 9.97, 22.884], [9.195, 8.499, 21.499], [4.022, 4.585, 19.502], [9.214, 2.184, 17.658], [7.364, 7.169, 19.62], [0.446, 8.814, 23.32], [5.819, 7.049, 17.233], [3.928, 3.156, 18.136], [1.659, 1.097, 15.045], [7.437, 2.133, 21.782], [5.695, 9.966, 22.883], [7.14, 6.054, 14.627], [3.719, 9.931, 18.75], [5.689, 0.724, 21.301], [7.433, 6.01, 23.26], [7.442, 7.384, 21.787], [3.938, 0.758, 23.256], [2.183, 3.245, 21.503], [9.19, 0.724, 21.296], [2.178, 5.973, 21.305], [8.281, 4.367, 16.192], [2.666, 7.309, 12.349], [4.096, 7.145, 19.545], [6.809, 2.068, 15.605], [0.436, 6.006, 23.265], [2.193, 9.967, 22.888], [7.368, 1.893, 19.514], [9.184, 3.252, 21.494], [1.896, 6.204, 10.957], [8.274, 10.4, 14.71], [5.554, 4.356, 17.459], [4.942, 7.726, 12.183], [3.057, 5.84, 15.164], [8.716, 9.998, 17.307], [1.946, 7.395, 17.014], [8.978, 7.061, 17.527], [2.202, 10.208, 16.302], [4.063, 9.021, 16.716], [2.197, 6.022, 19.004], [1.817, 3.999, 11.886], [3.098, 3.863, 15.257], [0.214, 9.103, 16.661], [3.947, 2.299, 16.025], [2.683, 2.408, 13.741], [0.953, 2.728, 15.776], [7.084, 3.808, 14.287], [0.136, 4.723, 18.669]]}, "run_times": ["melt and quench of 2 cells with the learned potential PET-MAD, 64 runs (163 atoms): 2,088 to 6,359 s each on 4 vCPUs (AMD EPYC, Intel Xeon).", "r²SCAN relaxation, 127 runs (163 atoms): 118 to 863 s each on 16 vCPUs (AMD EPYC, Intel Xeon).", "HSE06 single point, 4 runs (163 atoms): 732 to 803 s each on 16 vCPUs (AMD EPYC, Intel Xeon)."]}